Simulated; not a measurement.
{"formula": "Zr2AlB2", "space_group": "Cmmm", "property": "orbital make-up of the electronic states", "method": {"name": "r²SCAN, with Löwdin's projections of the states", "program": "our DFT code", "known_error": "In our tests on 61 crystals, our DFT code and VASP agreed within 0.05 eV on a centre and 1 point on a share nine times in ten, but another choice of orbitals often changes a share by 10 to 60% of itself, and typically moves a centre by 0.1 eV, or by 0.3 for an early metal's d and 0.7 for a metal's p."}, "notes": ["Our DFT code projects the states on free atoms' orbitals, made orthogonal by Löwdin's method, and our own script averages over energy, so counts and shares are approximate.", "A shell's centre is the mean energy of the middle 80% of its filled states, over all its element's atoms, and its marks are the means around their 10% and 90% points. Its count includes its share of the bonds, so a formally empty shell has one too.", "Energies are from the Fermi level, and states are counted down to −17 eV. A shell may have gaps between its marks, so its centre is a mean and needn't be a level. Weight in a distant band can pull a mark far out, and the centre too.", "Densities of states are of both spins, and are converged to about 5%, except beside narrow peaks and in dips. Those at the Fermi level are averaged over about 0.1 eV, so beside a steep edge they take in its tail.", "The rest of the states lies in shells that aren't named, such as most elements' outer s, or in no orbital, as between the atoms. Most metals' empty p shells aren't projected on, so their neighbours' counts and shares take in part of that weight."], "structure": {"cell": {"a": 3.187, "b": 11.961, "c": 3.593}, "sites": [["Zr", "4i", 0, 0.1399, 0], ["Al", "2c", 0.5, 0, 0.5], ["B", "4j", 0, 0.2861, 0.5]], "relaxed_in": "r²SCAN", "starting_structure": "a calculated one from the Open Quantum Materials Database"}, "values": {"filled_shells": {"Zr 4d": {"electrons_per_atom": 3.1, "centre_eV": -2.99, "lower_mark_eV": -7.1, "upper_mark_eV": -0.8}, "Al 3p": {"electrons_per_atom": 2.1, "centre_eV": -3.37, "lower_mark_eV": -6.9, "upper_mark_eV": -1.6}, "B 2p": {"electrons_per_atom": 2.5, "centre_eV": -4.25, "lower_mark_eV": -8.3, "upper_mark_eV": -2.0}}, "states_at_the_fermi_level_per_eV_per_atom": 0.25, "mean_states_per_eV_per_atom_in_ranges_from_the_fermi_level": {"−1.5 to 0 eV": 0.24, "−0.3 to 0 eV": 0.21, "0 to 0.3 eV": 0.39, "0 to 1.5 eV": 0.54}, "shares_at_the_fermi_level_percent": {"Zr 4d": 74, "Al 3p": 11, "B 2p": 9, "the rest": 6}, "states_at_the_fermi_level_per_eV_per_atom_of_its_element": {"Zr 4d": 0.47, "Al 3p": 0.14, "B 2p": 0.056}}, "ground_state": {"method": "r²SCAN", "program": "our DFT code", "energy_above_hull_meV_per_atom": 80, "magnetic_order": "none"}, "notes_on_the_results": {"notes": ["Within 1.5 eV of the Fermi level the density of states, per eV and atom and averaged over about 0.1 eV, is highest (0.63) at +0.60 eV. Within 1.5 eV of the Fermi level it is lowest (0.17) at −0.55 eV."]}, "run_times": {"this_property": ["Our DFT code, r²SCAN single point with density of states (5 atoms, 1,440 k-points, 7,938-point k-mesh for the density of states): 26 s on 16 vCPUs (Intel Xeon)."]}}